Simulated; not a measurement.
{"formula": "Bi4(P2Se6)3", "space_group": "P-1", "property": "relaxed structure and formation energy", "method": {"name": "r²SCAN+rVV10", "program": "dft", "known_error": "On compounds with a large volume per atom in our tests, it missed measured formation enthalpies by 0.06 eV per atom and volumes by 1.7% on average. Its competing phases and elements may have used any of our builds. Put on one zero, their energies agreed within 0.13 meV per atom in nine of ten, but about one magnetic run in fifty ended in another state."}, "notes": ["The values with spin–orbit coupling rest on a further run, with no atom moved. All the others leave it out. In our tests on four compounds of Pb, formation energies lay 0.12 eV per atom below measured enthalpies on average without the coupling, and 0.03 below with it.", "The hull is built from a list of measured and predicted phases of these elements, in the same method. Most of those were relaxed by a learned potential and then loosely by DFT, which in a few left the potential's cell as it was.", "Without spin–orbit coupling, which lowers free atoms of Tl, Pb, Bi and Po, the cohesive energy is too high.", "A label such as Bi1 counts that element's sites, in the structure's order.", "Without spin–orbit coupling, the gap in r²SCAN+rVV10 of a compound of Pb, Bi or Po can be far wider than the real one, as it is in PbTe and Bi₂Te₃.", "With spin–orbit coupling a gap in r²SCAN+rVV10 is usually too narrow, so it needn't be nearer the real one than the gap without."], "caution": "Some of these results are doubtful; see the notes after them.", "values": {"formation_energy_eV_per_atom": -0.246, "energy_above_hull_meV_per_atom": 0, "cohesive_energy_eV_per_atom": 3.11, "band_gap_eV": 1.64, "gap_is_direct": false, "least_direct_gap_eV": 1.73, "density_g_per_cm3": 5.45, "volume_Å3_per_atom": 26.56, "magnetic_order": "none", "formation_energy_with_spin_orbit_eV_per_atom": -0.208, "band_gap_with_spin_orbit_eV": 1.25, "least_direct_gap_with_spin_orbit_eV": 1.32, "dimensions_of_bonding": 3, "is_polar": false, "nearest_neighbours_Å": {"P–Se": 2.16, "Bi–Se": 2.77}, "neighbours": {"Bi1": "7 Se (6 at 2.90 to 3.13 and 1 at 3.57 Å) [1 more Se at 3.74 Å]", "Bi2 and Bi3": "7 Se at 2.77 to 3.57 Å [1 more Se at 3.75 to 3.81 Å]", "Bi4": "7 Se at 2.94 to 3.20 Å [1 more Se at 3.74 Å]", "P1, P2, P3, P4, P5 and P6": "3 Se at 2.16 to 2.23 Å and 1 P at 2.23 to 2.25 Å", "Se1, Se4, Se5 and Se12": "1 P at 2.19 to 2.22 Å and 2 Bi (1 at 2.90 to 3.00 and 1 at 3.29 to 3.57 Å)", "Se2, Se3, Se6, Se7, Se11, Se15, Se16 and Se18": "1 P at 2.16 to 2.20 Å and 1 Bi at 2.77 to 3.02 Å (P–Se–Bi 84 to 105°)", "Se8, Se9, Se10, Se13, Se14 and Se17": "1 P at 2.19 to 2.23 Å and 2 Bi at 2.94 to 3.26 Å"}, "shortest_distances_of_other_pairs_Å": {"Bi–P": 3.35}, "lowest_mixture_of_other_formulas": [{"formula": "P2Se3", "space_group": "P2_1/c", "share_of_atoms": 0.402, "formation_energy_eV_per_atom": -0.069, "structure_is_by_analogy": true}, {"formula": "Bi2Se3", "space_group": "R-3m", "share_of_atoms": 0.357, "formation_energy_eV_per_atom": -0.439, "structure_is_from": "the Materials Project"}, {"formula": "P2Se7", "space_group": "P-1", "share_of_atoms": 0.241, "formation_energy_eV_per_atom": -0.041, "structure_is_by_analogy": true}], "energy_above_that_mixture_meV_per_atom": -52}, "measured": ["Measured at an unlisted temperature: a = 6.764 Å, b = 12.230 Å, c = 17.866 Å, α = 94.13°, β = 90.49° and γ = 91.16° (Aitken et al., Inorganic Chemistry, 1999; COD 4322304). The relaxed volume is 0.9% larger. In the measured cell, the relaxed fractional coordinates put every atom within 0.14 Å of its measured place.", "Measured: volume 26.32 Å³/atom (293 K, diffraction)."], "structure": {"cell": {"a": 6.796, "b": 12.261, "c": 17.899, "alpha": 93.81, "beta": 90.43, "gamma": 91.58}, "sites": [["Bi", "2i", 0.0211, 0.1001, 0.1128], ["Bi", "2i", 0.0664, 0.4673, 0.8108], ["Bi", "2i", 0.4317, 0.9721, 0.3103], ["Bi", "2i", 0.4704, 0.6053, 0.6158], ["P", "2i", 0.0525, 0.1647, 0.7716], ["P", "2i", 0.0611, 0.4894, 0.4423], ["P", "2i", 0.0732, 0.8248, 0.113], ["P", "2i", 0.4278, 0.4131, 0.1512], ["P", "2i", 0.4308, 0.0792, 0.4872], ["P", "2i", 0.4523, 0.7468, 0.8197], ["Se", "2i", 0.1168, 0.9888, 0.7494], ["Se", "2i", 0.1203, 0.3179, 0.4193], ["Se", "2i", 0.1432, 0.6553, 0.0835], ["Se", "2i", 0.155, 0.3782, 0.0861], ["Se", "2i", 0.1593, 0.4362, 0.6271], ["Se", "2i", 0.1725, 0.7771, 0.3009], ["Se", "2i", 0.1651, 0.0294, 0.4216], ["Se", "2i", 0.1677, 0.1043, 0.9519], ["Se", "2i", 0.1986, 0.7008, 0.7463], ["Se", "2i", 0.3009, 0.1887, 0.244], ["Se", "2i", 0.3144, 0.2706, 0.779], ["Se", "2i", 0.3273, 0.9396, 0.114], ["Se", "2i", 0.3344, 0.5949, 0.446], ["Se", "2i", 0.3514, 0.8501, 0.5869], ["Se", "2i", 0.3552, 0.5102, 0.9203], ["Se", "2i", 0.3643, 0.1668, 0.5938], ["Se", "2i", 0.3753, 0.5095, 0.258], ["Se", "2i", 0.3886, 0.8322, 0.9267]], "relaxed_in": "r²SCAN+rVV10", "before_relaxation": {"source": "a measured one from the Crystallography Open Database", "space_group": "P-1", "cell": {"a": 6.764, "b": 12.23, "c": 17.866, "alpha": 94.13, "beta": 90.49, "gamma": 91.16}, "sites": [["Bi", "2i", 0.0218, 0.1031, 0.115], ["Bi", "2i", 0.0658, 0.4656, 0.8132], ["Bi", "2i", 0.4288, 0.9612, 0.3107], ["Bi", "2i", 0.4735, 0.6113, 0.6189], ["P", "2i", 0.057, 0.1635, 0.7721], ["P", "2i", 0.059, 0.4887, 0.4426], ["P", "2i", 0.071, 0.8269, 0.1128], ["P", "2i", 0.432, 0.4147, 0.1501], ["P", "2i", 0.435, 0.0793, 0.4865], ["P", "2i", 0.446, 0.7452, 0.8213], ["Se", "2i", 0.1132, 0.9859, 0.7477], ["Se", "2i", 0.118, 0.3167, 0.4192], ["Se", "2i", 0.1448, 0.6562, 0.0831], ["Se", "2i", 0.1591, 0.3783, 0.0844], ["Se", "2i", 0.1642, 0.4382, 0.6271], ["Se", "2i", 0.1645, 0.7721, 0.3013], ["Se", "2i", 0.168, 0.0305, 0.4207], ["Se", "2i", 0.1692, 0.104, 0.952], ["Se", "2i", 0.1857, 0.7028, 0.7508], ["Se", "2i", 0.3135, 0.1921, 0.2464], ["Se", "2i", 0.3205, 0.2658, 0.7801], ["Se", "2i", 0.3272, 0.9409, 0.115], ["Se", "2i", 0.3333, 0.5939, 0.4449], ["Se", "2i", 0.3426, 0.8516, 0.5855], ["Se", "2i", 0.3526, 0.5095, 0.9221], ["Se", "2i", 0.3628, 0.1698, 0.5926], ["Se", "2i", 0.38, 0.5108, 0.2571], ["Se", "2i", 0.393, 0.8341, 0.9291]]}}, "notes_on_the_results": {"notes": ["DFT reaches this structure both by itself and after a learned potential has taken the relaxation's first steps. No distortion of lower symmetry was looked for, except any that an order of spins or orbitals brings, so the crystal may be unstable against one.", "Through their 7 Se, Bi1 and Bi4 each share edges with 2 Bi and 1 P, and corners with 2 Bi and 5 P. Through their 7 Se, Bi2 and Bi3 each share edges with 1 Bi and 1 P, and corners with 2 Bi and 5 P. Through its 3 Se, each P shares an edge with 0 to 1 Bi, and corners with 2 to 5 Bi.", "The formation energy is relative to rhombohedral Bi, black P (measured enthalpies usually start from red P or else from white P, which lies higher) and trigonal Se.", "Another structure of this formula, one from the Materials Project in space group P2_1/c, lies 1 meV per atom below the crystal, which counts as a tie, and has nearly the same volume.", "The relaxed crystal is itself among the listed phases, one from the Materials Project, and the Materials Project or the COD lists a sample in its space group.", "No moments survive from a start with parallel spins.", "The band gap is indirect, from a point near k = (−0.17, 0.28, 0.25) to the zone-boundary point k = (0.5, 0, 0). The least direct gap lies at the zone-boundary point k = (0.5, 0, −0.5). Here k is in the reciprocal axes of the conventional cell.", "Its band edges weren't searched for again with spin–orbit coupling, so its gap with that may be too wide."]}, "run_times": {"relaxation_and_ground_state": ["The learned potential PET-MAD, first guess at the structure, which DFT may not use (56 atoms): 18 s on 4 vCPUs (Intel Xeon).", "r²SCAN+rVV10 single point, 3 runs (56 atoms, 6 k-points): from 77 s (spin-polarised) to 2.1 min on 4 vCPUs (AMD EPYC), summing to 4.7 min.", "r²SCAN+rVV10 single point (56 atoms, 30 k-points): 58 s on 16 vCPUs (AMD EPYC).", "r²SCAN+rVV10 relaxation, 2 runs (56 atoms, 6 k-points, 7 steps): 30 to 40 s each on 16 vCPUs.", "r²SCAN+rVV10 single point with band energies (56 atoms, 6 k-points, bands at 44 k-points): 5 s on one H100 GPU.", "r²SCAN+rVV10 single point with band energies, 2 runs (56 atoms, 6 k-points): 62 s (bands at 45 k-points) and 79 s (bands at 71 k-points) on 16 vCPUs (AMD EPYC).", "r²SCAN+rVV10+SOC single point with band energies (56 atoms, 6 k-points, bands at 14 k-points): 2.8 min on 16 vCPUs (Intel Xeon).", "Together these used 2.3 vCPU-hours and 5 s of an H100."]}}